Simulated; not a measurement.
{"formula": "InGa3O6", "space_group": "P-1", "property": "spin–orbit splittings at the band edges", "method": {"name": "r²SCAN with spin–orbit coupling", "program": "dft", "known_error": "In our tests on 11 semiconductors with no atom heavier than tellurium, r²SCAN's split-off energies were typically 5% under the measured ones (in Carrier and Wei, arXiv:cond-mat/0403409), while its gaps are usually too narrow, and its spin splittings have had only one test against measurement (Sakano et al., arXiv:1205.3005)."}, "notes": ["The bands, and so the gap, were made self-consistent with spin–orbit coupling, with no atom moved.", "The crystal has an inversion, which with time reversal keeps every level twofold, so no band's spins are split.", "Coordinates of k are in the reciprocal axes of the conventional cell.", "The remaining notes are on the crystal's structure and ground state.", "The gap in r²SCAN is typically 20 to 30% too narrow, by our tests."], "values": {"r²SCAN_gap_without_the_coupling_eV": 2.64, "r²SCAN_gap_with_the_coupling_eV": 2.64, "valence_top_at": "near k = (0.33, 0.08, 0.17)", "conduction_bottom_at": "Γ", "valence_spin_splitting_meV": 0, "valence_spin_splitting_coefficient_α_eV_Å": 0, "conduction_spin_splitting_meV": 0, "conduction_spin_splitting_coefficient_α_eV_Å": 0}, "measured": ["Measured on In0.5Ga1.5O3 (alloy, monoclinic beta-Ga2O3 type (dominant), C2/m): band gap 4.55 eV (film).", "Measured on (In0.25Ga0.75)2O3 (alloy): band gap 4.55 eV (film).", "Measured on (In0.25Ga0.75)2O3 (alloy): band gap 4.55 eV (PLD film)."], "structure": {"cell": {"a": 6.289, "b": 6.498, "c": 6.677, "alpha": 72, "beta": 61.95, "gamma": 75.79}, "sites": [["In", "2i", 0.0768, 0.3118, 0.195], ["Ga", "2i", 0.1081, 0.1729, 0.7089], ["Ga", "2i", 0.4052, 0.8117, 0.2941], ["Ga", "2i", 0.4222, 0.6883, 0.8169], ["O", "2i", 0.0628, 0.6664, 0.0614], ["O", "2i", 0.1295, 0.9665, 0.2635], ["O", "2i", 0.2392, 0.3233, 0.4042], ["O", "2i", 0.3013, 0.6778, 0.6035], ["O", "2i", 0.3683, 0.0101, 0.7688], ["O", "2i", 0.4555, 0.3527, 0.9321]], "relaxed_in": "r²SCAN", "starting_structure": "an ordered model of a disordered alloy, made by putting other elements into a structure from the Materials Project or the Crystallography Open Database and relaxing it with the learned potential PET-OMat"}, "ground_state": {"method": "r²SCAN", "program": "dft", "energy_above_hull_meV_per_atom": 12, "magnetic_order": "none"}, "notes_on_the_results": {"notes": ["Without the coupling, neither edge is a threefold level that lies clear of the other bands, so no split-off energy is given."]}, "run_times": {"this_property": ["r²SCAN+SOC single point with band energies (20 atoms, 48 k-points, with a search for the band edges over many further k-points): 17 s on 16 vCPUs (AMD EPYC)."]}}